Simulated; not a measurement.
{"reaction": "[SiO₂(OH)₂]²⁻ + C₂H₂O₄ ⇌ [Si(C₂O₄)(OH)₄]²⁻", "what": "Exchange of hydroxide, oxide or water for C₂H₂O₄, to give Si(IV) with 1 × oxalate, at a net charge of −2", "ligand": {"name": "oxalate", "as_a_neutral_molecule": "C₂H₂O₄", "SMILES_without_its_movable_protons,_and_with_its_donors_numbered": "[O-:1]C(=[O:2])C([O-:3])=[O:4]"}, "about": "An equilibrium in water at 25 °C and infinite dilution, of the sort that decides what wet etches, cleans and polishes dissolve and keep in solution. A complex here has one central atom, and is given in its lowest form found, with whatever number of bound waters that has. Ions and ligands are crossed to fill series, so many of these species would really precipitate, polymerise or react further, or form too slowly to be seen, and none of that is considered.", "series": ["Exchange of hydroxide, oxide or water for C₂H₂O₄, to give M(IV) with 1 × oxalate, at a net charge of −2", "Exchange of hydroxide, oxide or water for L, with a charge of 0, to give Si(IV) with 1 × L, at a net charge of −2", "Exchange of hydroxide, oxide or water for C₂H₂O₄, to give Si(IV) with n × oxalate, at a net charge of −2", "Exchange of hydroxide, oxide or water for C₂H₂O₄, to give Si(IV) with 1 × oxalate, at a net charge of q"], "method": {"solvent": "There are two models of the water, both inside a continuum. The fuller one gives each solute 12 explicit outer waters, beyond any that are bound to its centre. The other has no outer waters. The continuum has no hydrogen bonds, and hydrates small or highly charged ions too weakly, so without outer waters a reaction that neutralises charge is often too favourable by many powers of ten.", "structures": "The learned potential OrbMol-v2, with a cheap continuum and corrections from DFT, searched the number of bound waters, the donors, the protons' places, the shape and the conformation. The lowest forms were then relaxed in B3LYP-D4 by PySCF, in C-PCM water with SMD's radii, with def2-SVP on H to F, def2-TZVP on heavier atoms (less the main groups' f functions), and diffuse functions on N, chalcogens and halogens. They were ranked by their free energy in ωB97M-V, the main method, less 8 kJ/mol for each bound water, which is our estimate of its gain from outer waters. The lowest was given outer waters, as were any close second and any likely form with one or two more bound waters, which may last only among outer ones. The lowest of those was then taken, by that method and the potential's vibrations, or by DFT's own where those were in doubt. It's used in every method. The model with no outer waters uses the form from which that cluster was begun, which needn't be its own lowest. Except under its clusters, a species is described below as it is with no outer waters.", "outer_waters": "The learned potential searched about 250 arrangements of the outer waters on that form, and B3LYP-D4 relaxed the whole of the likeliest cluster in which the solute keeps its protons and ligands. Its vibrations are from one-sided differences of DFT's forces, less the potential's estimate of their anharmonic error. A solute X has the chemical potential of X(H₂O)₁₂, less that of (H₂O)₁₂ at a twelfth of the liquid's concentration. One minimum so stands for the liquid's many arrangements. Bound waters may come off as it relaxes, which leaves more than 12 outer ones, and those further ones are subtracted at water's own chemical potential. The solute's conformation isn't searched again among the waters, so it may keep an inner hydrogen bond that they would really open. A free ligand, or an ion with only water's ligands, usually has the mean of two or three independent searches. Any CCSD(T) value with outer waters is ωB97M-V's, plus what CCSD(T) changes in the reaction without them, in which each proton is for this counted as H₃O⁺ less H₂O. There is none if a species has another form among the waters.", "free_energies": "All methods share the terms for nuclear motion: a rigid rotor with B3LYP-D4's unscaled harmonic vibrations, from differences of its forces, with Grimme's free-rotor entropy for modes under about 100 cm⁻¹. Small imaginary wavenumbers, which waters' nearly free turns often give, count as real. The terms include the spin's multiplicity and the symmetry number, which for a complex and its clusters is that of its donors on the nearest ideal polyhedron, halved if it's chiral and its ligand isn't. A linear complex has the whole molecule's, if that is larger. Other forms, conformers and orbital degeneracy aren't counted. Solutes are at 1 mol/L, and water is the pure liquid.", "energies": "Final energies are single points by PySCF, in the def2-TZVPD basis with density fitting, in SMD's continuum of water at 25 °C, with SMD18's radii for Br and I and at least 2 Å for each metal. Elements past Kr have def2's scalar-relativistic core potentials, and there is no other relativity, no spin–orbit coupling and no counterpoise correction. The second continuum is C-PCM, with 1.2 times the van der Waals radii (1.32 Å for H, and at least 2.4 Å for metals) and no surface tensions. The values in a vacuum are on the same structures. There most ions with two or more negative charges don't bind their last electrons, which only the basis holds in. CCSD(T) is a composite estimate of its basis limit in a vacuum, with ωB97M-V's solvation energy added: Hartree–Fock in quadruple zeta, MP2's correlation extrapolated from triple and quadruple zeta (both by PySCF), and Psi4's DLPNO-CCSD(T) less its local MP2 in triple zeta, with its normal cut-offs, but for a tight one on pairs and looser ones on triples. The bases are jun-cc-pV(n+d)Z for H, B to F and Al to Cl, cc-pwCVnZ for the d block, and aug-cc-pwCVnZ less its highest diffuse shell for the heavier p block, with core potentials from Cu on. The d block's outer cores and the heavier p block's d shells are correlated, and other cores are frozen. On 14 small reactions of ours, the local approximation was 0.014 eV (0.6% of their mean size) from canonical CCSD(T) on average, and at most 0.04 eV (3%), and bound every complex a little too weakly.", "water": "With outer waters, a water molecule's chemical potential is the step from (H₂O)₁₂ to (H₂O)₁₃, by the means of about 16 searches of each. Without them, it's that of one molecule in the continuum, at 55.34 mol/L.", "properties": "Charges, spins and Wiberg's bond orders are of ωB97M-V's orbitals in SMD, in intrinsic atomic orbitals that are built on the free atoms' Hartree–Fock orbitals. The frontier levels are that calculation's too, where the lowest empty one is often a diffuse state, and the dipole is about the centre of mass.", "tests": "Of 464 species that were searched again with twice the starts, 13 came out over 14 kJ/mol lower with outer waters, which is 2.5 powers of ten in a constant, and 13 as much higher. The largest fall was 25 kJ/mol. Of 925 searches of outer waters on ions that had several, 1 ended over 25 kJ/mol above their middle one, or the lower of two. Such a stray is left out, but wouldn't be noticed in a complex with a ligand, which nearly always has only one. In 189 reactions with no outer waters, ωB97M-V/def2-QZVPPD was 2.9 kJ/mol from the main method on average (4.2% of their free energies' mean size). In 189 reactions with no outer waters, ωB97M-V by Psi4 was 0.9 kJ/mol from the main method on average (1.3% of their free energies' mean size).", "runs": "The runs below include those on rival forms, whose warnings needn't apply to the forms that are used."}, "results": [{"model": "with 12 outer waters", "equation": "[SiO₂(OH)₂]²⁻ + C₂H₂O₄ ⇌ [Si(C₂O₄)(OH)₄]²⁻", "known_error": "We found too few measured constants of this sort to check it. As a rough guide, this is the check of our binding constants. Against 553 binding constants that were measured, or follow from measured constants, ωB97M-V's values with 12 outer waters were 2.5 powers of ten off on average (50% of their mean size), with a mean error of +1.8.", "scatter": "Independent searches of one solute's outer waters scatter by about 6 kJ/mol, which here is a standard deviation of about 1.3 in the value.", "log₁₀ K of exchange": {"ωB97M-V": 9.5, "PBE0-D3(BJ)": 5.1, "r²SCAN-D4": 5.0, "CCSD(T)": 8.4}, "agreement": "The 4 methods agree in sign, and span 4.5, or 47% of ωB97M-V's value. They share the structures and the model of the water, whose errors aren't in that spread."}, {"model": "with no outer waters", "equation": "[SiO₂(OH)₂]²⁻ + C₂H₂O₄ ⇌ [Si(C₂O₄)(OH)₄]²⁻", "known_error": "We found too few measured constants of this sort to check it. As a rough guide, this is the check of our binding constants. Against 553 binding constants that were measured, or follow from measured constants, ωB97M-V's values with no outer waters were 9.3 powers of ten off on average (185% of their mean size), with a mean error of +9.3.", "log₁₀ K of exchange": {"ωB97M-V": 22.2, "PBE0-D3(BJ)": 21.4, "r²SCAN-D4": 22.2, "LC-ωPBE-D3(BJ)": 22.4, "CCSD(T)": 21.1}, "agreement": "The 5 methods agree in sign, and span 1.3, or 6% of ωB97M-V's value. They share the structures and the model of the water, whose errors aren't in that spread.", "in_another_continuum": {"ωB97M-V in C-PCM": 27.7}}], "free_energy's_parts_kJ_per_mol": {"ωB97M-V energy in a vacuum": -428.4, "ωB97M-V SMD solvation": 250.0, "B3LYP-D4 nuclear motion, with spin and symmetry": 51.6, "total with no outer waters": -126.7, "ωB97M-V change to the model with outer waters": 72.6, "total with 12 outer waters": -54.1}, "species": [{"species": "[SiO₂(OH)₂]²⁻", "spin": "singlet", "coordination_number": 4, "shape": "tetrahedral", "bonds_to_the_centre": [{"donor": "O", "B3LYP-D4_lengths_Å": [1.593, 1.598], "ωB97M-V_bond_orders": [1.0, 1.0]}, {"donor": "OH", "B3LYP-D4_lengths_Å": [1.719, 1.719], "ωB97M-V_bond_orders": [0.59, 0.59]}], "ωB97M-V_charges_e": {"Si": 1.77, "OH, on average": -0.59, "O, on average": -1.3}, "most_positive_proton": {"on": "O", "ωB97M-V_charge_e": 0.391, "B3LYP-D4_bond_length_Å": 0.967}, "ωB97M-V_levels_eV": {"highest filled": -8.659, "lowest empty": 0.927}, "ωB97M-V_dipole_D": 7.81, "ωB97M-V_SMD_solvation_energy_kJ_per_mol": -1032.9, "CCSD_T1_diagnostic": 0.0175, "B3LYP-D4_zero_point_energy_kJ_per_mol": 88.7, "symmetry_number": 2, "searched": {"relaxations by the learned potential": 264, "constitutions ranked by DFT": 9, "forms that DFT began to relax": 7}, "its_clusters_with_outer_waters": [{"hydrogen_bonds_given_to_the_outer_waters": 2, "hydrogen_bonds_taken_from_them": 8, "ωB97M-V_charge_on_them_e": -0.68, "B3LYP-D4_bonds_to_the_centre_Å": {"O": [1.605, 1.613], "OH": [1.678, 1.679]}, "ωB97M-V_chemical_potential_less_that_with_no_outer_waters_kJ_per_mol": -88.7}, {"hydrogen_bonds_given_to_the_outer_waters": 2, "hydrogen_bonds_taken_from_them": 8, "ωB97M-V_charge_on_them_e": -0.65, "B3LYP-D4_bonds_to_the_centre_Å": {"O": [1.605, 1.615], "OH": [1.678, 1.683]}, "ωB97M-V_chemical_potential_less_that_with_no_outer_waters_kJ_per_mol": -84.2}, {"hydrogen_bonds_given_to_the_outer_waters": 2, "hydrogen_bonds_taken_from_them": 8, "ωB97M-V_charge_on_them_e": -0.67, "B3LYP-D4_bonds_to_the_centre_Å": {"O": [1.61, 1.61], "OH": [1.667, 1.688]}, "ωB97M-V_chemical_potential_less_that_with_no_outer_waters_kJ_per_mol": -87.5}]}, {"species": "C₂H₂O₄", "spin": "singlet", "the_ligands'_movable_protons_are_on": {"carboxyl O": 2}, "most_positive_proton": {"on": "O", "ωB97M-V_charge_e": 0.444, "B3LYP-D4_bond_length_Å": 0.978}, "ωB97M-V_most_negative_donor's_charge_e": -0.55, "ωB97M-V_levels_eV": {"highest filled": -10.83, "lowest empty": 0.26}, "ωB97M-V_dipole_D": 4.28, "ωB97M-V_SMD_solvation_energy_kJ_per_mol": -45.9, "CCSD_T1_diagnostic": 0.0162, "B3LYP-D4_zero_point_energy_kJ_per_mol": 126.8, "symmetry_number": 1, "searched": {"relaxations by the learned potential": 176, "constitutions ranked by DFT": 1, "forms that DFT began to relax": 4}, "its_clusters_with_outer_waters": [{"hydrogen_bonds_given_to_the_outer_waters": 2, "hydrogen_bonds_taken_from_them": 3, "ωB97M-V_charge_on_them_e": 0.19, "ωB97M-V_chemical_potential_less_that_with_no_outer_waters_kJ_per_mol": -1.9}, {"hydrogen_bonds_given_to_the_outer_waters": 2, "hydrogen_bonds_taken_from_them": 2, "ωB97M-V_charge_on_them_e": 0.16, "ωB97M-V_chemical_potential_less_that_with_no_outer_waters_kJ_per_mol": -6.9}, {"hydrogen_bonds_given_to_the_outer_waters": 2, "hydrogen_bonds_taken_from_them": 4, "ωB97M-V_charge_on_them_e": 0.23, "ωB97M-V_chemical_potential_less_that_with_no_outer_waters_kJ_per_mol": -8.8}]}, {"species": "[Si(C₂O₄)(OH)₄]²⁻", "spin": "singlet", "coordination_number": 6, "shape": "octahedral", "opposite_each_other": ["OH and OH", "OH and carboxyl O of C₂O₄", "OH and carboxyl O of C₂O₄"], "bonds_to_the_centre": [{"donor": "carboxyl O of C₂O₄", "B3LYP-D4_lengths_Å": [1.94, 1.941], "ωB97M-V_bond_orders": [0.37, 0.36]}, {"donor": "OH", "B3LYP-D4_lengths_Å": [1.741, 1.741, 1.752, 1.752], "ωB97M-V_bond_orders": [0.59, 0.59, 0.59, 0.59]}], "ωB97M-V_charges_e": {"Si": 1.82, "C₂O₄": -1.47, "OH, on average": -0.59}, "most_positive_proton": {"on": "O", "ωB97M-V_charge_e": 0.383, "B3LYP-D4_bond_length_Å": 0.966}, "ωB97M-V_levels_eV": {"highest filled": -9.755, "lowest empty": 0.933}, "ωB97M-V_dipole_D": 5.94, "ωB97M-V_SMD_solvation_energy_kJ_per_mol": -828.7, "CCSD_T1_diagnostic": 0.0157, "B3LYP-D4_zero_point_energy_kJ_per_mol": 218.4, "symmetry_number": 2, "searched": {"relaxations by the learned potential": 660, "constitutions ranked by DFT": 33, "forms that DFT began to relax": 10}, "other_forms": [{"form": "[SiO(C₂O₄)(OH)₂]²⁻", "spin": "singlet", "shape": "tetrahedral", "donors": {"carboxyl O of C₂O₄": 1, "OH": 2, "O": 1}, "free_energy_above_it_with_no_outer_waters_kJ_per_mol": {"ωB97M-V": 12.6, "PBE0-D3(BJ)": 3.8, "r²SCAN-D4": 8.9, "LC-ωPBE-D3(BJ)": 11.4}}], "B3LYP-D4_harmonic_wavenumbers_cm⁻¹": "67 83 133 166 190 223 232 261 278 292 326 356 369 380 382 404 407 487 536 571 611 647 662 700 790 858 892 915 917 923 942 1341 1441 1696 1710 3827 3828 3834 3834", "B3LYP-D4_atoms_Å": "Si 0.000 0.000 0.000; O -1.343 0.898 -1.074; C -1.576 0.423 -2.239; O -2.383 0.866 -3.060; C -0.707 -0.826 -2.549; O 0.078 -1.121 -1.583; O -0.804 -1.428 -3.621; O 1.235 0.945 -0.808; O 1.133 -1.065 0.783; O -1.343 -0.964 0.581; O -0.180 1.232 1.217; H 1.331 1.805 -0.379; H 2.040 -0.776 0.618; H -1.016 -1.750 1.039; H -0.868 0.986 1.849", "its_clusters_with_outer_waters": [{"hydrogen_bonds_given_to_the_outer_waters": 2, "hydrogen_bonds_taken_from_them": 9, "ωB97M-V_charge_on_them_e": -0.56, "B3LYP-D4_bonds_to_the_centre_Å": {"carboxyl O of C₂O₄": [1.9, 1.94], "OH": [1.734, 1.739, 1.75, 1.757]}, "ωB97M-V_chemical_potential_less_that_with_no_outer_waters_kJ_per_mol": -20.1}], "the_first_cluster's_B3LYP-D4_atoms_Å": "Si 0.000 0.000 0.000; O -1.429 1.043 -0.692; C -2.162 0.537 -1.602; O -3.070 1.129 -2.197; C -1.781 -0.935 -1.895; O -0.778 -1.311 -1.200; O -2.408 -1.623 -2.706; O 0.950 0.595 -1.352; O 1.236 -1.143 0.416; O -1.064 -0.580 1.247; O 0.464 1.359 1.001; H 0.682 1.486 -1.666; H 2.031 -1.044 -0.126; H -1.416 -1.484 1.123; H 0.409 1.145 1.943; O 0.449 3.293 -2.095; H -0.480 3.527 -1.874; H 0.966 3.524 -1.292; O -4.793 0.185 -4.172; H -4.159 0.464 -3.474; H -5.306 0.984 -4.365; O -2.024 -3.259 0.991; H -1.087 -3.554 0.860; H -2.275 -3.603 1.861; O 1.354 -3.595 -3.049; H 1.359 -2.625 -3.213; H 0.403 -3.823 -2.955; O 1.348 -0.854 -3.560; H 2.197 -0.541 -3.905; H 1.195 -0.322 -2.729; O 1.977 3.439 0.251; H 1.900 4.146 0.907; H 1.441 2.678 0.607; O -2.256 3.876 -1.362; H -2.071 3.709 -0.406; H -2.650 3.039 -1.673; O -1.389 -4.196 -2.772; H -1.749 -4.631 -3.559; H -1.792 -3.294 -2.774; O -1.575 3.314 1.301; H -2.234 2.644 1.595; H -0.795 2.744 1.116; O -3.082 1.045 1.963; H -3.222 0.893 2.909; H -2.342 0.423 1.707; O 3.564 1.338 -0.968; H 3.374 2.169 -0.496; H 2.655 0.981 -1.122; O 0.625 -3.747 0.541; H 0.885 -2.784 0.499; H 1.095 -4.102 1.309"}], "run_times": ["a search by a learned potential (OrbMol-v2, with a cheap continuum), with single points by B3LYP-D4 in C-PCM water in PySCF, 3 runs (3 to 13 atoms): 18 to 65 s each on 8 vCPUs (AMD EPYC, Intel Xeon).", "relaxation of the likeliest forms by B3LYP-D4 in C-PCM water, in PySCF, 4 runs (3 to 13 atoms): 17 to 113 s each on 4 vCPUs (AMD EPYC).", "a search by a learned potential (OrbMol-v2, with a cheap continuum), with single points and forces by B3LYP-D4 in C-PCM water in PySCF (13 atoms): 115 s on 8 vCPUs (AMD EPYC).", "vibrations by B3LYP-D4 in C-PCM water, in PySCF, 3 runs (3 to 8 atoms): 5 to 92 s each on 4 vCPUs (AMD EPYC).", "def2-TZVPD single points in PySCF, in four functionals in SMD water, and in ωB97M-V also in C-PCM and a vacuum, 9 runs (3 to 15 atoms): 11 to 439 s each on 4 vCPUs (AMD EPYC).", "a search for forms with more bound waters by a learned potential (OrbMol-v2, with a cheap continuum), with single points by B3LYP-D4 in C-PCM water in PySCF (13 atoms): 33 s on 8 vCPUs (AMD EPYC).", "a search of outer waters by a learned potential (OrbMol-v2, with a cheap continuum), 7 runs (43 to 51 atoms): 692 to 1,069 s each on 32 vCPUs (AMD EPYC, Intel Xeon).", "relaxation with outer waters by B3LYP-D4 in C-PCM water, in PySCF, 7 runs (43 to 51 atoms): 292 to 1,184 s each on 16 vCPUs (AMD EPYC, Intel Xeon).", "vibrations with outer waters by B3LYP-D4 in C-PCM water, in PySCF, 8 runs (43 to 51 atoms): 1,257 to 1,886 s each on 32 vCPUs (AMD EPYC, Intel Xeon).", "def2-TZVPD single points in PySCF, in three functionals in SMD water, 6 runs (43 to 44 atoms): 539 to 722 s each on 16 vCPUs (AMD EPYC, Intel Xeon).", "a search by a learned potential (OrbMol-v2, with a cheap continuum), with single points by B3LYP-D4 in C-PCM water in PySCF (18 atoms): 147 s on 16 vCPUs (Intel Xeon).", "relaxation of the likeliest forms by B3LYP-D4 in C-PCM water, in PySCF, 2 runs (15 atoms): 140 to 279 s each on 8 vCPUs (AMD EPYC).", "a search by a learned potential (OrbMol-v2, with a cheap continuum), with single points and forces by B3LYP-D4 in C-PCM water in PySCF, 2 runs (18 atoms): 227 to 249 s each on 16 vCPUs (AMD EPYC, Intel Xeon).", "vibrations by B3LYP-D4 in C-PCM water, in PySCF, 2 runs (12 to 15 atoms): 118 to 159 s each on 16 vCPUs (AMD EPYC, Intel Xeon).", "def2-TZVPD single points in PySCF, in three functionals in SMD water (51 atoms): 712 s on 32 vCPUs (AMD EPYC)."]}